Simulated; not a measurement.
{"formula": "MgTa2O6", "space_group": "Pbcn", "property": "point defect", "of": {"defect": "O vacancy", "site": ["O", "8d", 0.0793, 0.1155, 0.5902]}, "method": {"name": "r²SCAN supercell at one k-point, searched from several starting structures in PBEsol, corrected for its size, and set against HSE06's band edges", "program": "VASP 6.6.1, with our DFT code for the band edges and the permittivity, and pydefect 0.10.1 for the correction", "known_error": "Seven anion vacancies' levels were 0.6 eV from measured ones on average; formation energies were 0.5 eV off for Schottky and Frenkel pairs, nearly all in halides, and a like calculation of neutral oxygen vacancies was 0.8 eV off."}, "notes": ["Charges from +2 to −2 were calculated, in a supercell of 144 atoms whose images lie 11.4 Å apart. There, at one mean-value k-point, away from Γ, VASP relaxed twelve defect structures with PBEsol, and then, with r²SCAN, the best at each charge that the defect held. A relaxation stops, often at its first step in the second functional, once it is predicted to gain under 4 meV more in the first or 8 meV in the second, and that gain is counted. One that runs out of steps may have up to 50 meV left. The size correction (after Kumagai and Oba) uses a static permittivity of 12 to 24 by axis. Of three sites it is on the one that is lowest at a charge of +2, by 0.53 and 0.82 eV in PBEsol. Its other charges were started only there, and on another site its levels may differ.", "The remaining notes are on the crystal's structure and ground state.", "In a wide-gap oxide of Ti, V, Nb, Ta, Mo or W, the gap in r²SCAN is typically 0 to 15% below the measured edge of absorption, by our tests."], "values": {"host_band_gap_eV": 5.76, "stable_charges": [2, 1, 0, -1], "transition_levels": [{"charges": "+2/+1", "above_valence_band_eV": 3.95, "below_conduction_band_eV": 1.81}, {"charges": "+1/0", "above_valence_band_eV": 4.42, "below_conduction_band_eV": 1.34}, {"charges": "0/-1", "above_valence_band_eV": 5.28, "below_conduction_band_eV": 0.48}], "formation_energy_with_fermi_level_at_valence_band_top_eV": {"+2": -5.76, "+1": -1.81, "0": 2.61, "-1": 7.89, "-2": 14.19}, "formation_energy_with_fermi_level_in_mid_gap_eV": 0.0, "growth_for_these_energies": {"favours_the_defect": "most", "chemical_potentials_from_elements_at_0_K_eV": {"O": -4.44}, "in_equilibrium_with": ["elemental Ta", "solid Mg₄Ta₂O₉ from the Materials Project"]}, "opposite_growth": {"chemical_potentials_from_elements_at_0_K_eV": {"O": -1.1}, "in_equilibrium_with": ["O₂ gas at 1000 K and 1 bar"], "adds_to_formation_energy_eV": 3.34}, "unpaired_electrons": {"+2": 0, "+1": 1, "0": 0, "-1": 1}, "capture_of_a_carrier": {"charge_before": 1, "captures": "hole", "zero_phonon_line_eV": 3.95, "relaxation_energy_eV": 1.26, "mean_phonon_energy_meV": 56, "huang_rhys_factor": 22.4, "classical_barrier_to_nonradiative_capture_eV": 1.43, "emission_peak_if_radiative_eV": 2.69, "emission_width_at_300_K_eV": 0.7}}, "structure": {"cell": {"a": 14.19, "b": 5.713, "c": 5.038}, "sites": [["Mg", "4c", 0, 0.1606, 0.25], ["Ta", "8d", 0.1598, 0.3215, 0.7424], ["O", "8d", 0.0793, 0.1155, 0.5902], ["O", "8d", 0.0962, 0.3952, 0.0712], ["O", "8d", 0.2442, 0.3745, 0.4176]], "relaxed_in": "r²SCAN", "starting_structure": "a guess, made by putting other elements into another crystal's structure, and relaxing or resizing it with learned potentials"}, "ground_state": {"method": "r²SCAN", "program": "our DFT code", "energy_above_hull_meV_per_atom": 0, "magnetic_order": "none"}, "notes_on_the_results": {"notes": ["Aligned by the mean electrostatic potential, HSE06's valence-band top lies 0.75 eV below r²SCAN's, and its conduction-band bottom 0.36 eV above r²SCAN's, whose gap is 4.66 eV with the supercell's settings. These values leave out spin–orbit coupling, which narrows the ground state's gap by 0.03 eV. Unless it is said below, a deep level stays put while those edges move, so its depth changes by that edge's shift.", "At a charge of +2, its nearest Ta (at first 1.81 Å away) moves about 0.5 Å outwards, and its 2 nearest Mg (at first 2.07 to 2.10 Å away) move about 0.25 Å outwards. At a charge of +1, with one unpaired electron and 65% of the atoms' spin on one Ta, its nearest Ta (at first 1.81 Å away) moves about 0.2 Å outwards, and its 2 nearest Mg (at first 2.07 to 2.10 Å away) move about 0.1 Å outwards. At a charge of 0, its nearest Ta (at first 1.81 Å away) moves about 0.15 Å inwards, and its 2 nearest Mg (at first 2.07 to 2.10 Å away) move by under 0.05 Å on average. At a charge of −1, with one unpaired electron and 70% of the atoms' spin on two Ta, its nearest Ta (at first 1.81 Å away) moves about 0.2 Å inwards, and its 2 nearest Mg (at first 2.07 to 2.10 Å away) move about 0.05 Å inwards.", "At a charge of +1 the defect can capture a hole from the valence-band top, which frees 3.95 eV. The atoms then move, by 4.9 amu^½ Å in mass-weighted distance, and give 1.26 eV to phonons, so the emission peaks at 2.69 eV. Of that relaxation, 0.31 eV is the correction for the cell's size, mostly for the ions' polarisation beyond it. The motion and its forces are only those within the cell. By the forces that set off that motion, the phonons' mean energy is 56 meV, and so the Huang–Rhys factor is 22. That makes the band 0.63 eV wide at half its height in the cold, and 0.70 eV at 300 K. The two states' parabolas cross 1.4 eV up, which is the classical barrier to capture without light. Any error in HSE06's gap passes into these energies. Stiff modes rule the phonons' mean energy, so the Huang–Rhys factor is a lower bound. The hole is taken from its band's edge, though by this method it first traps itself in this crystal, by 0.69 eV, which would lower the zero-phonon line by as much. In our tests in GaN, this method's emission peaks were 0.15 to 0.9 eV too low.", "O₂ is taken as no richer than at 1000 K and 1 bar, and all else is at 0 K. With the Fermi level less than 2.88 eV above the valence-band top its energy is below zero, so it would form until it had pushed the Fermi level back.", "At a charge of −2, where it isn't stable, the last carriers may be the band's own, which only so small a cell holds near the defect. By this method, the last electron at a charge of −1 is bound hardly more deeply, if at all, than one that traps itself in the perfect crystal, which gains 0.62 eV with its self-interaction avoided. So it may belong or pass to the host, and that charge may not be stable. In such a compound of Ta, HSE06's gap may be too wide as well as too narrow, and the levels' depths err with it. The edges' error also passes into the formation energies of charged states, and of those with a shallow or localised carrier."]}, "run_times": {"this_property": ["Our DFT code, r²SCAN single point (36 atoms, 24 k-points): 12 s on 4 vCPUs (Intel Xeon).", "Our DFT code, HSE06 single point with band energies (36 atoms, 18 k-points, bands at 2 k-points): 74 s on 16 vCPUs (AMD EPYC).", "Our DFT code, r²SCAN single point with band energies (36 atoms, 50 k-points, bands at 4 k-points): 5 s on 16 vCPUs (AMD EPYC).", "Our DFT code, r²SCAN DFPT Γ-point phonons, permittivity and Born charges with their ground state (36 atoms, 24 k-points, further k-points of its own for the field's response): 77 s on 16 vCPUs (AMD EPYC).", "pydefect, finite-size charge corrections, 16 runs: 2 s each on 4 vCPUs (Intel Xeon), summing to 32 s.", "Its runs, timed or not, include those on the perfect crystal, and any on an element, but not those behind its hull of competing phases."]}}